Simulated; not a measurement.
{"formula": "Sr2PaScSb4", "space_group": "P2/m", "property": "band gap", "method": {"name": "HSE06, without phonons or spin–orbit coupling, but for the values that name the coupling", "program": "dft", "known_error": "In our three tests on gaps that end in an empty f level, HSE06 without spin–orbit coupling lay 0 to 1.1 eV above the measured optical gap."}, "notes": ["The change that spin–orbit coupling makes to the gap is from HSE06 made self-consistent with it.", "The remaining notes are on the crystal's structure and ground state.", "Few compounds of Pa have been made, so a missing competing phase is likelier than usual.", "The ground state's two gaps alone don't show whether spin–orbit coupling has inverted the bands."], "caution": "Some of these results are doubtful; see the notes after them.", "structure": {"cell": {"a": 7.614, "b": 4.474, "c": 7.934, "beta": 108.94}, "sites": [["Sr", "1a", 0, 0, 0], ["Sr", "1e", 0.5, 0.5, 0], ["Pa", "1f", 0, 0.5, 0.5], ["Sc", "1g", 0.5, 0, 0.5], ["Sb", "2m", 0.2436, 0, 0.7187], ["Sb", "2n", 0.264, 0.5, 0.2853]], "relaxed_in": "r²SCAN+rVV10", "starting_structure": "a calculated one from the Alexandria database"}, "values": {"band_gap_eV": 0.45, "gap_type": "direct", "valence_top_at": "Γ", "conduction_bottom_at": "Γ", "least_direct_gap_eV": 0.45, "band_gap_with_spin_orbit_eV": 0.3, "least_direct_gap_with_spin_orbit_eV": 0.3}, "ground_state": {"method": "r²SCAN+rVV10", "program": "dft", "energy_above_hull_meV_per_atom": 21, "band_gap_eV": 0.41, "band_gap_with_spin_orbit_eV": 0.28, "magnetic_order": "none"}, "notes_on_the_results": {"notes": ["In so narrow a gap the coupling may have inverted the bands, which this calculation doesn't check."]}, "run_times": {"this_property": ["HSE06 single point with band energies, 3 runs (8 atoms): from 40 s (16 k-points, bands at 2 k-points) to 4.3 min (54 k-points, bands at 8 k-points) on 16 vCPUs, summing to 6.2 min.", "HSE06+SOC single point (8 atoms, 45 k-points): 6.2 min on 16 vCPUs (Intel Xeon).", "HSE06+SOC single point with band energies, 2 runs (8 atoms, 45 k-points, bands at 7 k-points): 11 to 23 min each on 16 vCPUs.", "Together these used 12 vCPU-hours."]}}